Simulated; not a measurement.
{"formula": "EuBrCl2", "space_group": "Pm", "property": "relaxed structure and formation energy", "method": {"name": "r²SCAN+rVV10", "program": "dft"}, "notes": ["A learned potential took the relaxation's first steps, and DFT finished it. No distortion of lower symmetry was looked for, except any that an order of spins or orbitals brings, so the crystal may be unstable against one.", "The hull is built from a list of measured and predicted phases of these elements, in the same method. Most of those were relaxed by a learned potential and then loosely by DFT, which in a few left the potential's cell as it was.", "A label such as Eu1 counts that element's sites, in the structure's order.", "Our list of phases has no other structure of this formula, so none was compared.", "r²SCAN can make the volume of a compound of divalent Eu 5% too small. It also binds trivalent Eu too weakly, by about 0.6 eV for each Eu atom beyond its usual error, in our test against measurement."], "caution": "Some of these results are doubtful; see the notes after them.", "structure": {"cell": {"a": 7.521, "b": 4.238, "c": 7.523, "beta": 118.83}, "sites": [["Eu", "1a", 0, 0, 0], ["Eu", "1b", 0.33, 0.5, 0.6777], ["Br", "1a", 0.0219, 0, 0.4119], ["Br", "1a", 0.573, 0, 0.6101], ["Cl", "1a", 0.3618, 0, 0.9462], ["Cl", "1b", 0.2578, 0.5, 0.2442], ["Cl", "1b", 0.7402, 0.5, 0.0111], ["Cl", "1b", 0.9755, 0.5, 0.7337]], "relaxed_in": "r²SCAN+rVV10", "before_relaxation": {"source": "a guess, made by putting other elements into another crystal's structure, and relaxing or resizing it with learned potentials", "space_group": "Pm", "cell": {"a": 7.549, "b": 4.254, "c": 7.64, "beta": 118.92}, "sites": [["Eu", "1a", 0, 0, 0], ["Eu", "1b", 0.3272, 0.5, 0.6708], ["Br", "1a", 0.026, 0, 0.4123], ["Br", "1a", 0.5769, 0, 0.6151], ["Cl", "1a", 0.358, 0, 0.9363], ["Cl", "1b", 0.2607, 0.5, 0.2415], ["Cl", "1b", 0.7427, 0.5, 0.0139], ["Cl", "1b", 0.9771, 0.5, 0.7361]]}}, "values": {"formation_energy_eV_per_atom": -2.188, "energy_above_hull_meV_per_atom": 80, "cohesive_energy_eV_per_atom": 3.81, "band_gap_eV": 0.0, "states_at_fermi_level_per_eV_per_atom": 0.58, "unenhanced_sommerfeld_coefficient_mJ_per_K2_per_mol_of_atoms": 1.38, "density_g_per_cm3": 4.79, "volume_Å3_per_atom": 26.26, "magnetic_order": "ferromagnetic", "kind_of_order_is_decided_in_this_method": true, "net_moment_μB_per_formula_unit": 6.0, "dimensions_of_bonding": 3, "is_polar": true, "nearest_neighbours_Å": {"Eu–Cl": 2.86, "Eu–Br": 3.0}, "neighbours": {"Eu1": "7 Cl (4 at 2.86, 2 at 2.91 and 1 at 2.94 Å) and 2 Br at 3.02 and 3.14 Å [EuCl₇Br₂ tricapped trigonal prism]", "Eu2": "5 Cl (2 at 2.86, 2 at 2.89 and 1 at 3.04 Å) and 4 Br (2 at 3.00 and 2 at 3.06 Å) [EuCl₅Br₄ tricapped trigonal prism]", "Br1 and Br2": "3 Eu at 3.00 to 3.14 Å", "Cl1 and Cl3": "3 Eu at 2.86 to 2.94 Å", "Cl2": "3 Eu (2 at 2.86 and 1 at 3.04 Å)", "Cl4": "3 Eu (2 at 2.86 and 1 at 2.89 Å)"}, "lowest_mixture_of_other_formulas": [{"formula": "Eu2Cl5", "space_group": "C2/c", "share_of_atoms": 0.7, "formation_energy_eV_per_atom": -2.708, "structure_is_by_analogy": true}, {"formula": "Eu2Br5", "space_group": "P2_1/m", "share_of_atoms": 0.175, "formation_energy_eV_per_atom": -2.128, "structure_is_by_analogy": true}, {"formula": "Br2", "share_of_atoms": 0.125}], "energy_above_that_mixture_meV_per_atom": 80}, "notes_on_the_results": {"notes": ["The states at the Fermi level are averaged over about 0.1 eV. Its bands overlap so little that this average may be what gives it most of them, so they and the Sommerfeld coefficient are only rough.", "Through its 2 Br and 7 Cl, Eu1 shares faces with 2 Eu, and edges with 6 Eu. Through its 4 Br and 5 Cl, Eu2 shares faces with 2 Eu, and edges with 6 Eu.", "The formation energy is relative to distorted bcc Eu (antiferromagnetic in r²SCAN+rVV10), solid Br₂ and Cl₂ molecules.", "The relaxed crystal is itself among the listed phases, one built by analogy with a form of PrBrCl₂.", "Its Eu has a moment of about 6 μB, which marks it as trivalent, or nearly so. The real trivalent ion has no moment in its ground state, since its orbital moment, which is left out here, cancels its spin. r²SCAN+rVV10 also puts its one empty majority-spin 4f level at or just above the Fermi level, which closes any real gap or makes it far too narrow.", "Any gap is under 0.05 eV, as the valence and conduction bands touch or nearly do. They are at most 0.04 eV apart. r²SCAN puts europium's filled 4f states too high, which often closes a gap, and then makes its magnetic order unreliable. In that functional the crystal's electrons nearly fill whole bands, so the real one may well be a semiconductor.", "r²SCAN+rVV10 can choose the wrong magnetic order in a metal."], "on_the_method": {"known_error": "On compounds with a large volume per atom in our tests, it missed measured formation enthalpies by 0.06 eV per atom and volumes by 1.7% on average. Its competing phases and elements may have used any of our builds. Put on one zero, their energies agreed within 0.13 meV per atom in nine of ten, but about one magnetic run in fifty ended in another state."}}, "run_times": {"relaxation_and_ground_state": ["The learned potential PET-OMat, first guess at the structure, which DFT may not use (8 atoms): 6 s on 4 vCPUs (AMD EPYC).", "r²SCAN+rVV10 single point, 5 runs (8 atoms, spin-polarised): from 24 s (96 k-points, light settings) to 30 s (48 k-points) on 4 vCPUs (Intel Xeon), summing to 2.1 min.", "r²SCAN+rVV10 single point, 10 runs (spin-polarised): from 9 s (16 atoms, 48 k-points, light settings) to 62 s (16 atoms, 216 k-points) on 16 vCPUs (Intel Xeon), summing to 4.3 min.", "r²SCAN+rVV10 relaxation (8 atoms, 180 k-points, spin-polarised, 6 steps): 36 s on 16 vCPUs (Intel Xeon).", "r²SCAN+rVV10 single point with band energies, 2 runs (8 atoms, 432 k-points, spin-polarised): 25 s (bands at 10 k-points) and 68 s (bands at 281 k-points) on 16 vCPUs (Intel Xeon).", "Together these used 1.9 vCPU-hours."]}}